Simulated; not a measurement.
{"formula": "YCuSnSe3", "space_group": "P2_1/m", "property": "refractive index and optical absorption", "method": {"name": "r²SCAN by independent particles, moved to HSE06's gap, without excitons, local fields, phonons or spin–orbit coupling", "program": "dft", "known_error": "In our tests on 54 crystals with direct gaps over 1.2 eV, it missed the refractive index measured below the gap by 3% on average, while Abbe numbers were about a quarter too high, and absorption near the edge was often only half the measured."}, "notes": ["The onsets share the error of HSE06's gap. In our tests on 80 compounds of Cu or Ag, HSE06 missed the measured gap by 0.35 eV on average, and was usually too narrow.", "Coordinates of k are in the reciprocal axes of the conventional cell.", "The remaining notes are on the crystal's structure and ground state.", "r²SCAN puts Cu's and Ag's filled d levels too high, so such a compound's gap is typically 0.6 to 1.1 eV too narrow, and can close."], "caution": "Some of these results are doubtful; see the notes after them.", "values": {"refractive_index_at_long_wavelengths": 3.11, "electronic_permittivity": 9.66, "refractive_index_at_589_nm": 3.67, "refractive_index_at_589_nm_by_polarisation": {"nearly perpendicular to the bc plane": 3.34, "along b": 3.71, "at 3° from c": 3.94}, "birefringence_at_long_wavelengths": 0.234, "birefringence_at_589_nm": 0.594, "abbe_number": null, "onset_of_direct_absorption_at_1_per_μm_eV": 2.14, "onset_above_band_gap_eV": 0.42, "onset_of_direct_absorption_at_10_per_μm_eV": 2.5, "direct_absorption_at_589_nm_per_μm": 0.9, "efficiency_of_an_ideal_solar_cell_0.5_μm_thick_by_direct_absorption_percent": 18.4}, "structure": {"cell": {"a": 8.479, "b": 4.022, "c": 8.912, "beta": 103.37}, "sites": [["Y", "2e", 0.1727, 0.25, 0.1702], ["Cu", "2e", 0.578, 0.25, 0.5773], ["Sn", "2e", 0.684, 0.25, 0.2372], ["Se", "2e", 0.0693, 0.25, 0.8363], ["Se", "2e", 0.2763, 0.25, 0.4945], ["Se", "2e", 0.5992, 0.25, 0.8618]], "relaxed_in": "r²SCAN", "starting_structure": "a calculated one from the Open Quantum Materials Database"}, "ground_state": {"method": "r²SCAN", "program": "dft", "energy_above_hull_meV_per_atom": 57, "magnetic_order": "none"}, "notes_on_the_results": {"notes": ["Every transition is moved up by 0.59 eV, which makes the least direct gap 1.86 eV, as in HSE06. The band gap in HSE06 is 1.72 eV, and without phonons nothing is absorbed between the two.", "The transition across r²SCAN's least direct gap, at a point near k = (0, 0, 0.17), is weak: its Kane energy 2|p|²/m is 0.07 eV, as a mean over polarisations. The first transition at that point whose mean Kane energy is 1 eV or more lies 1.73 eV higher.", "Some polarisation reaches 1 per μm at 1.88 eV, and at 2.47 eV all of them do, a spread of 0.58 eV. The first polarisation lies along b and the last at 6° from a, 90° apart.", "Up to 9 eV, the mean ε₂, smoothed by 0.1 eV, has a peak of 15 at 3.9 eV.", "Light of 589 nm lies above the direct gap, so the index there is the real part of a complex one, which we haven't tested and which can change fast with the wavelength. The mean index rises by 0.8944 from 656 to 486 nm, for an Abbe number of 3.0, which doesn't count, since the crystal absorbs at or near those wavelengths.", "Sunlight (AM1.5G) offers 21.9 mA/cm² above the band gap of 1.72 eV, of which a film 500 nm thick on a mirror, with no reflection at its front, absorbs 14.2 by direct transitions. With only the radiative loss of a perfect absorber with that gap, a film's efficiency would be 18.4%.", "The remaining notes are on the crystal's structure and ground state.", "The crystal's relaxation moved far from the starting structure."]}, "run_times": {"this_property": ["HSE06 single point with band energies (12 atoms, 48 k-points, bands at 5 k-points): 25 s on 16 vCPUs (AMD EPYC).", "r²SCAN single point with independent-particle optics (12 atoms, 60 k-points, 30-point k-mesh for the optics, 157 bands, k·p interpolation between the k-points): 2.0 min on 4 vCPUs (Intel Xeon).", "r²SCAN single point with independent-particle optics (12 atoms, 60 k-points, 1 k-point for the optics, 29 empty bands): 38 s on 4 vCPUs (Intel Xeon).", "Together these used 17 vCPU-minutes."]}}